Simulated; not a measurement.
{"formula": "Y2Rh2Zn3", "space_group": "C2/m", "property": "optical response and colour of a metal", "method": {"name": "r²SCAN", "program": "dft", "known_error": "In our tests on 21 metals, its reflectance near 633 nm missed the measured one by 4 percentage points in the median, but by 19 to 28 in copper, TiN and AuAl₂, and in an earlier test by 38 in VN."}, "notes": ["The spectrum is that of independent particles, without local fields or spin–orbit coupling. The free electrons' damping isn't calculated, but taken as 0.1 eV. The transitions between bands are smeared by 0.1 eV, and their lifetimes, which would smooth peaks and dips, are left out.", "A reflectance is a flat surface's at normal incidence, and the colour is that of its mirror reflection in daylight. They and ε are means over polarisations. The film is free-standing and has that mean ε, and the sunlight is AM1.5G. The sphere is far smaller than the wavelength, and a value for a range is a mean over photon energy.", "The lowest plasmon is taken as the first energy at which ε₁ rises through zero with an ε₂ under 2, or under 5 if that zero is sharp. The strongest peak of energy loss can lie far higher. Over 8 eV ε₁ often grazes zero, so the plasmon can be many eV wide, and another zero could have counted. Its energy hasn't been tested against measurement."], "values": {"unscreened_plasma_energy_of_free_electrons_eV": 3.89, "least_unscreened_plasma_energy_over_polarisations_eV": 3.44, "polarisation_of_plasmon_and_onset": "in the direction in which the crystal conducts best", "lowest_plasmon_eV": 12.91, "interband_onset_eV": null, "reflectance_percent": {"450 nm": 49, "550 nm": 53, "633 nm": 56, "650 nm": 57}, "permittivity_at_633_nm": {"ε1": -4.3, "ε2": 15}, "interband_ε2": {"0.5 eV": 61, "0.75 eV": 51, "1 eV": 38, "1.25 eV": 33, "1.5 eV": 25, "2 eV": 15, "3 eV": 12, "5 eV": 6.3}, "plasmonic_quality_−ε1/ε2_at_633_nm": 0.28, "colour_CIELAB": {"L*": 78, "a*": 1, "b*": 3, "C*": 4}, "sunlight_absorbed_by_an_opaque_piece_percent": 40, "daylight_through_a_10_nm_film_percent": 30, "width_of_hyperbolic_range_eV": 0.0, "absorption_of_a_small_sphere_in_water_um2_per_um3": {"400 to 700 nm": 19, "700 to 1350 nm": 5.2}, "mean_interband_ε2_from_800_to_2500_nm": 41}, "structure": {"cell": {"a": 9.599, "b": 4.071, "c": 7.028, "beta": 111.5}, "sites": [["Y", "4i", 0.3554, 0, 0.2313], ["Rh", "4i", 0.3635, 0, 0.8032], ["Zn", "2a", 0, 0, 0], ["Zn", "4i", 0.1359, 0, 0.4434]], "relaxed_in": "r²SCAN", "starting_structure": "a calculated one from the Alexandria database"}, "ground_state": {"method": "r²SCAN", "program": "dft", "energy_above_hull_meV_per_atom": 18, "magnetic_order": "none"}, "notes_on_the_results": {"notes": ["The free electrons' plasma energy is 3.89 eV (4.5 along b, 3.6 at 24° from c and 3.4 at 46° from a). The plasmon is given for light polarised in the direction in which the crystal conducts best. That polarisation's ε₁ first rises through zero at 3.40 eV, but with an ε₂ of 9.1 that is too damped to count as a plasmon. The lowest zero that is sharp, or has little loss, is the plasmon at 12.91 eV.", "For light polarised in the direction in which the crystal conducts best, the ε₂ of the transitions between bands is already over 1 at 0.3 eV, the lowest energy that is looked at, so no onset is given. A clear window, in which it stays under 1 just above the plasmon, is looked for only where the plasmon lies under 5 eV.", "At 633 nm, by axis, ε is −11 + 16i along b, −3.0 + 14i perpendicular to the ab plane and 1.5 + 16i along a. Depending on the polarisation, the reflectance runs from 50 to 67%, a contrast of 17 points.", "The absorption of a small sphere of it in water has no strong, clear peak between 0.5 and 5 eV, but rises to 74 μm² per μm³ by 5 eV. The sphere's plasmon needs ε₁ near −3.5 and a small ε₂.", "From 1.81 eV to 3.56 eV, ε₁ is negative for one polarisation and positive for another, and that is the widest of several such stretches. But to count as hyperbolic it has to be larger in size than ε₂ in both, and no such range is 0.05 eV wide. Within that stretch it comes nearest at 2.68 eV, where ε is −5.0 + 9.0i along b and 2.8 + 14i at 24° from a."]}, "run_times": {"this_property": ["r²SCAN single point with independent-particle optics (7 atoms, 480 k-points, 240-point k-mesh for the optics, 105 bands, k·p interpolation between the k-points): 89 s on 4 vCPUs (AMD EPYC)."]}}